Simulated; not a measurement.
{"formula": "BaGdFe2O5", "space_group": "Pmma", "property": "effective masses", "method": {"name": "r²SCAN+U without spin–orbit coupling or phonons, as the bare bands' conductivity masses, averaged over each edge's carriers at 300 K", "program": "The DFT code and BoltzTraP2 26.3.1"}, "notes": ["A carrier's mass is the harmonic mean over directions.", "The distance to the next band is the least at one k-point, among the states within 0.1 eV of the edge.", "Spin–orbit coupling on its heavy atoms can change the masses markedly.", "The moments are held in their order, which a real crystal may have lost at 300 K. Another order, even of nearly the same energy, can halve or double a heavy mass.", "Values are capped at 50 mₑ. A heavier mass is only rough, and the interpolation's noise can make it far too light.", "These masses can depend strongly on the U, and with the same U two codes differed by a quarter in one of our tests. Real carriers in such a crystal may hop as small polarons, which are left out.", "The remaining notes are on the crystal's structure and ground state.", "In our tests on oxides, the gap in r²SCAN with a U missed measured ones by 0.5 eV on average, and was about as often too wide as too narrow.", "r²SCAN+U can choose the wrong magnetic order, or give one to a crystal that really has none."], "caution": "Some of these results are doubtful; see the notes after them.", "values": {"electron_mass_mₑ": 1.2, "electron_masses_by_direction_mₑ": {"along c": 0.69, "along a": 1.4, "along b": 2.7}, "electron_density_of_states_mass_mₑ": 1.3, "effective_density_of_conduction_states_at_300_K_per_cm3": 3.6e+19, "distance_to_the_next_conduction_band_of_its_spin_eV": 0.32, "hole_mass_mₑ": 10, "hole_masses_by_direction_mₑ": {"along a": 3.6, "along c": "over 50", "along b": "over 50"}, "hole_density_of_states_mass_mₑ": 15, "effective_density_of_valence_states_at_300_K_per_cm3": 1.4e+21, "distance_to_the_next_valence_band_of_its_spin_eV": 0.0}, "structure": {"cell": {"a": 8.117, "b": 3.861, "c": 7.597}, "sites": [["Ba", "2a", 0, 0, 0], ["Gd", "2c", 0, 0, 0.5], ["Fe", "2f", 0.25, 0.5, 0.2529], ["Fe", "2f", 0.25, 0.5, 0.7326], ["O", "2e", 0.25, 0, 0.3114], ["O", "2e", 0.25, 0, 0.6811], ["O", "2f", 0.25, 0.5, 0.0046], ["O", "4j", 0.0131, 0.5, 0.3087]], "relaxed_in": "r²SCAN+U (U = 2.5 eV on Fe)", "starting_structure": "a measured one from the Crystallography Open Database"}, "ground_state": {"method": "r²SCAN+U", "program": "dft", "energy_above_hull_meV_per_atom": 12, "magnetic_order": "antiferromagnetic"}, "notes_on_the_results": {"notes": ["Holes: 3.62 mₑ along a, 82 along c and 97 along b, with a harmonic mean of 10.0. Their density-of-states mass, with all bands and valleys, is 14.8 mₑ. At the edge's own wavevector, the next band of its spin lies 0.09 eV lower. Among the states within 0.1 eV of the edge, that vertical distance falls to zero.", "The magnetic cell is twice as large as the crystal's primitive cell. That folds the bands, so the next band can be the same one, brought from another wavevector.", "The interpolation failed our checks on a uniform k-mesh of 108 points, so these masses are from one of 336, with any finer points near the band edges.", "A check of the slopes at some points suggests that the interpolation makes the holes about 9% too light.", "The remaining notes are on the crystal's structure and ground state.", "The lowest calculated mixture of competing phases rests on the fitted energy of Fe, with which that metal's compounds are usually off by 0.1 eV for each of its atoms, and seldom by over 0.3. Alloys and other metal-rich compounds of Fe are left out in r²SCAN+U, and one of them might lower the mixture."], "on_the_method": {"known_error": "We have no test on magnets or on bands as narrow as its holes', whose masses depend strongly on the functional and the U, and whose real carriers often hop as small polarons."}}, "run_times": {"this_property": ["r²SCAN+U single point with band energies, 17 runs (36 atoms, 96 k-points, spin-polarised): from 65 s (bands at 1 k-point) to 12 min (bands at 180 k-points) on 16 vCPUs (AMD EPYC), summing to 89 min.", "BoltzTraP2, band interpolation and Boltzmann transport (36 atoms, 10 bands, 505 irreducible k-points): 16 s on 4 vCPUs (AMD EPYC).", "BoltzTraP2, band interpolation and Boltzmann transport (36 atoms, 10 bands, 1,180 irreducible k-points): 54 s on 32 vCPUs (Intel Xeon).", "Together these used 24 vCPU-hours."]}}